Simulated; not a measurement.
{"formula": "C6H8O2", "space_group": "C2/m", "property": "relaxed structure and formation energy", "method": {"name": "r²SCAN+rVV10", "program": "dft", "known_error": "On molecular and organic crystals with hydrogen in our tests, none with a Hubbard U, it put 14 formation energies 0.1 eV per atom below their measured enthalpies, and made volumes 5% too small, on average. Its competing phases and elements may have used any of our builds. Put on one zero, their energies agreed within 0.13 meV per atom in nine of ten, but about one magnetic run in fifty ended in another state."}, "notes": ["A learned potential took the relaxation's first steps, and DFT finished it. No distortion of lower symmetry was looked for, except any that an order of spins or orbitals brings, so the crystal may be unstable against one.", "The hull is built from a list of measured and predicted phases of these elements, in the same method. Most of those were relaxed by a learned potential and then loosely by DFT, which in a few left the potential's cell as it was.", "The formation energy leaves out zero-point energy, which matters with so much hydrogen.", "The cohesive energy is relative to free atoms, and not to free molecules.", "An organic compound can lie far above the hull and still keep, since its bonds change only over high barriers.", "The groups are judged by their atoms' distances, and leave out bonds to metals.", "A label such as C1 counts that element's sites, in the structure's order.", "The formation energy is relative to graphite, H₂ molecules and O₂ molecules.", "In a crystal of molecules, the gap in r²SCAN+rVV10 was typically 35 to 45% narrower than by G₀W₀ in our tests."], "values": {"formation_energy_eV_per_atom": -0.214, "energy_above_hull_meV_per_atom": 266, "cohesive_energy_eV_per_atom": 4.63, "band_gap_eV": 5.64, "gap_is_direct": false, "least_direct_gap_eV": 5.68, "density_g_per_cm3": 1.51, "volume_Å3_per_atom": 7.71, "magnetic_order": "none", "covalent_groups_of_non_metals_per_formula_unit": {"C6H8O2": 1}, "dimensions_of_bonding": 0, "is_polar": false, "nearest_neighbours_Å": {"C–H": 1.08, "C–O": 1.41}, "neighbours": {"C1, C2 and C3": "1 H at 1.08 to 1.09 Å, 1 O at 1.41 to 1.46 Å and 2 C at 1.53 to 1.55 Å", "C4": "2 H at 1.09 Å (110° apart) and 2 C at 1.53 and 1.54 Å (C–C–C 100°)", "H1, H2, H3, H4 and H5": "1 C at 1.08 to 1.09 Å", "O1 and O2": "2 C at 1.41 to 1.46 Å (89 to 98° apart)"}, "lowest_mixture_of_other_formulas": [{"formula": "H2O", "space_group": "R-3", "share_of_atoms": 0.375, "formation_energy_eV_per_atom": -1.067, "structure_is_from": "the Materials Project"}, {"formula": "CH4", "space_group": "I-43m", "share_of_atoms": 0.312, "formation_energy_eV_per_atom": -0.258, "structure_is_from": "the Materials Project"}, {"formula": "C", "share_of_atoms": 0.312}], "energy_above_that_mixture_meV_per_atom": 266}, "measured": ["Measured at 190 K: a = 9.634 Å, b = 6.548 Å, c = 8.474 Å and β = 98.86° (Pinkerton et al., Acta Crystallographica C, 1996; COD 2005574). The relaxed volume is 6.6% smaller. In the measured cell, the relaxed fractional coordinates put every atom but H within 0.06 Å of its measured place, and every H within 0.21 Å. A measured place of H is often rough, above all where it was found with X-rays, which hardly see H and put it too near the atom that it is bonded to.", "Measured: volume 7.91 Å³/atom (100 K, diffraction).", "Measured: volume 8.25 Å³/atom (190 K, diffraction)."], "structure": {"cell": {"a": 9.436, "b": 6.466, "c": 8.2, "beta": 99.52}, "sites": [["C", "4i", 0.1788, 0, 0.4186], ["C", "4i", 0.2757, 0, 0.1988], ["C", "8j", 0.0865, 0.1586, 0.3047], ["C", "8j", 0.1803, 0.1937, 0.1719], ["H", "4i", 0.1791, 0, 0.5509], ["H", "4i", 0.3713, 0, 0.1403], ["H", "8j", 0.04, 0.2941, 0.3546], ["H", "8j", 0.1165, 0.2018, 0.0485], ["H", "8j", 0.2469, 0.3318, 0.1963], ["O", "4i", 0.0209, 0, 0.7511], ["O", "4i", 0.3182, 0, 0.3767]], "relaxed_in": "r²SCAN+rVV10", "before_relaxation": {"source": "a measured one from the Crystallography Open Database", "space_group": "C2/m", "cell": {"a": 9.634, "b": 6.548, "c": 8.474, "beta": 98.86}, "sites": [["C", "4i", 0.1747, 0, 0.4142], ["C", "4i", 0.2708, 0, 0.2024], ["C", "8j", 0.0864, 0.1557, 0.3055], ["C", "8j", 0.1787, 0.1901, 0.1771], ["H", "4i", 0.175, 0, 0.529], ["H", "4i", 0.353, 0, 0.149], ["H", "8j", 0.047, 0.276, 0.353], ["H", "8j", 0.124, 0.201, 0.07], ["H", "8j", 0.236, 0.312, 0.198], ["O", "4i", 0.0187, 0, 0.7475], ["O", "4i", 0.3124, 0, 0.3735]]}}, "notes_on_the_results": {"notes": ["Its volume ends 7% smaller than in the measured structure from which it began. The calculation leaves out thermal and zero-point expansion.", "The strongest bonds, judged by their lengths, form separate C₆H₈O₂ groups, and the shortest contact between those is H–H at 2.17 Å. Between atoms other than H it is C–O at 3.32 Å.", "Another structure of this formula, a measured one (COD 2022053) in space group C2/m too, made of separate C₆H₈O₂ molecules whose atoms are bonded differently, lies 133 meV per atom below the crystal. That structure has a formation energy of −0.347 eV per atom and 8.0 Å³ per atom, and is listed with 32 atoms in its primitive cell. On its own mesh of k-points, that structure's gap is 3.4 eV in r²SCAN+rVV10.", "No moments survive from a start with parallel spins.", "The band gap is indirect, from a point near k = (0.1, 0.48, 0) to Γ. The least direct gap lies at Γ. Here k is in the reciprocal axes of the conventional cell."]}, "run_times": {"relaxation_and_ground_state": ["The learned potential PET-MAD, first guess at the structure, which DFT may not use (32 atoms): 13 s on 4 vCPUs (Intel Xeon).", "r²SCAN+rVV10 single point (32 atoms, 36 k-points, spin-polarised): 11 s on 16 vCPUs (Intel Xeon).", "r²SCAN+rVV10 relaxation, 2 runs (32 atoms): 8 s (36 k-points, 13 steps) and 11 s (180 k-points, 2 steps) on 16 vCPUs.", "r²SCAN+rVV10 single point with band energies, 2 runs (32 atoms, 48 k-points): 8 s (bands at 20 k-points) and 10 s (bands at 107 k-points) on 16 vCPUs (Intel Xeon).", "Together these used 14 vCPU-minutes."]}}